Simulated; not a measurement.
{"formula": "Ag2AuSb", "space_group": "P4/mmm", "property": "Bader charges", "method": {"name": "r²SCAN, with Bader's analysis of the density", "program": "our DFT code", "known_error": "In our tests on over 100 crystals, our DFT code's and VASP's mean charges of an element differed by 0.01 e in the median, and by about 0.3 e at most, in perchlorates, where our DFT code's match a calculation with all the electrons."}, "notes": ["A Bader charge is not an oxidation state: in a salt it's usually smaller, and in an alloy it also counts how the atoms share the space.", "Our own script averages the atoms' charges, and gives any maximum of the density on a bond between two like atoms of a non-metal or metalloid to those atoms.", "Electrons between the atoms, as in an electride, count as an atom's unless the density has a maximum there.", "The values leave out spin–orbit coupling."], "values": {"mean_charges_e": {"Ag": 0.11, "Au": -0.44, "Sb": 0.21}, "mean_basin_volumes_Å3": {"Ag": 17.3, "Au": 21.1, "Sb": 21.5}}, "structure": {"cell": {"a": 4.209, "c": 4.361}, "sites": [["Ag", "2e", 0, 0.5, 0.5], ["Au", "1a", 0, 0, 0], ["Sb", "1c", 0.5, 0.5, 0]], "relaxed_in": "r²SCAN", "starting_structure": "a calculated one from the Alexandria database"}, "ground_state": {"method": "r²SCAN", "program": "our DFT code", "energy_above_hull_meV_per_atom": 94, "magnetic_order": "none"}, "run_times": {"this_property": ["Our DFT code, r²SCAN single point with Bader charges (4 atoms, 2,662 k-points): 27 s on 4 vCPUs (Intel Xeon)."]}}